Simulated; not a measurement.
{"formula": "TiMo3N4", "space_group": "Pm-3m", "property": "pair of antisites", "of": {"defect": "Mo and Ti on each other's sites", "charge": 0}, "method": {"name": "r²SCAN supercell, relaxed in a fixed cell", "program": "dft", "known_error": "It wasn't checked against measurement; in seven tests a larger cell changed it by up to 0.34 eV, and may change it by more where the two atoms aren't neighbours or leave their sites."}, "caution": "The crystal's structure or ground state is in some doubt; see the notes after the results.", "structure": {"cell": {"a": 4.32}, "sites": [["Ti", "1a", 0, 0, 0], ["Mo", "3c", 0, 0.5, 0.5], ["N", "1b", 0.5, 0.5, 0.5], ["N", "3d", 0.5, 0, 0]], "relaxed_in": "r²SCAN", "starting_structure": "an ordered model of a disordered alloy, made by putting other elements into a structure from the Materials Project or the Crystallography Open Database and relaxing it with the learned potential PET-OMat"}, "values": {"energy_to_exchange_two_nearby_atoms_eV": null}, "ground_state": {"method": "r²SCAN", "program": "dft", "energy_above_hull_meV_per_atom": 311, "magnetic_order": "ferrimagnetic"}, "notes_on_the_results": {"notes": ["Its energy isn't settled. The crystal itself has a lower form, into which the defect lets it relax. With both atoms back on their own sites, the supercell of 72 atoms relaxes to 128 meV per atom under the crystal, or 9.20 eV in all. There N has moved furthest, by 0.45 Å, and to within 0.1 Å the space group is P1. It changes the moments of atoms over 5.3 Å away by up to 0.9 μB, so the supercell has left the crystal's magnetic state. In a supercell of 72 atoms that repeats every 9.7 Å, the calculation gave −1.37 eV for the exchange of Mo–Ti (3.06 Å). The swap is set against the supercell relaxed without it, which lies 9.20 eV under the undistorted crystal. The cell's net moment changed by −4.44 μB. A lone swap's energy in this crystal may be very different, so nothing here counts as a value. A learned potential (PET-OMat) finds the crystal itself ready to distort, as DFT does, so DFT started from the undistorted crystal. Other minima weren't looked for, and one may be lower.", "The remaining notes are on the crystal's structure and ground state.", "Only some starts reach its moments, and DFT often gives such a metal moments that the real one lacks, so this one's may not be real."]}, "run_times": {"this_property": ["The learned potential PET-OMat, relaxations of a supercell with an antisite pair (72 atoms, 2 defect positions): 33 s on 16 vCPUs (AMD EPYC).", "r²SCAN relaxation in a fixed cell, 6 runs (72 atoms, 3×3×3 k-mesh, spin-polarised): from 8.7 min (11 steps) to 27 min (24 steps) on 16 vCPUs (AMD EPYC), summing to 95 min.", "r²SCAN single point, 14 runs: from 60 s (8 atoms, 1,944 k-points, spin-polarised) to 5.2 min (72 atoms, 6×6×6 k-mesh) on 16 vCPUs, summing to 40 min.", "r²SCAN single point (8 atoms, 243 k-points, spin-polarised): 2.0 min on 4 vCPUs (Intel Xeon).", "r²SCAN single point (72 atoms, 6×6×6 k-mesh, spin-polarised): 8.1 min on 32 vCPUs (AMD EPYC).", "Together these used 40 vCPU-hours.", "Its runs, timed or not, include those on the perfect crystal."]}}